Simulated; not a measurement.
{"formula": "GaSb", "space_group": "F-43m", "property": "relaxed structure and ground state", "method": {"name": "PBEsol", "program": "VASP 6.6.1", "in_general": "The crystal is relaxed with density functional theory in VASP, a plane-wave PAW code, using PBEsol, a GGA functional, with spin. DFT starts from a learned potential's guess (PET-MAD or PET-OMat) where that lies near the starting structure, and from the starting structure too where the guess goes far. A few collinear magnetic orders are tried wherever a moment survives, and the relaxation keeps the starting symmetry unless such an order lowers it. All this is at 0 K, for perfectly ordered crystals, without zero-point energy, spin–orbit coupling, a Hubbard U or long-range dispersion forces. VASP gives the energies, forces and stresses, and our own optimiser moves the atoms and the cell, with the stress corrected for the finite cutoff."}, "structure": {"cell": {"a": 6.113}, "sites": [["Ga", "4a", 0, 0, 0], ["Sb", "4c", 0.25, 0.25, 0.25]], "relaxed_in": "PBEsol", "starting_structure": "a calculated one from the Materials Project", "before_relaxation": {"space_group": "F-43m", "cell": {"a": 6.137}, "sites": [["Ga", "4a", 0, 0, 0], ["Sb", "4c", 0.25, 0.25, 0.25]]}}, "values": {"volume_Å3_per_atom": 28.55, "density_g_per_cm3": 5.57, "formation_energy_eV_per_atom": -0.119, "band_gap_eV": 0.0, "magnetic_order": "none"}, "notes_on_the_results": {"notes": ["Relaxed GaSb: space group F-43m, 2 atoms in the primitive cell, 28.55 Å³ per atom, 5.57 g/cm³", "Neighbours: Ga has 4 Sb at 2.65 Å [tetrahedron]. Sb has 4 Ga at 2.65 Å [tetrahedron].", "Formation energy: −0.119 eV per atom, from α-Ga (space group Cmce) and rhombohedral Sb (space group R-3m).", "Magnetism: no moments survive from a start with parallel spins.", "Band gap (PBEsol): none, or under 0.05 eV, as the valence and conduction bands touch or nearly do. The density of states at the Fermi level, averaged over about 0.1 eV, is under 0.02 per eV per atom."]}, "run_times": {"this_calculation": ["VASP, PBEsol single point (2 atoms, 5×5×5 k-mesh, spin-polarised, light settings): 8 s on 16 vCPUs (AMD EPYC).", "The learned potential PET-OMat, finite-difference Hessian to precondition DFT's relaxation, 2 runs (2 atoms): 9 to 10 s each on 4 vCPUs (AMD EPYC).", "VASP, PBEsol relaxation, 2 runs (2 atoms, 3 steps): 23 s (9×9×9 k-mesh) and 28 s (12×12×12 k-mesh) on 16 vCPUs (AMD EPYC).", "VASP, PBEsol single point with band energies (2 atoms, 9×9×9 k-mesh, bands at 320 k-points): 31 s on 16 vCPUs (AMD EPYC).", "Together these used 25 vCPU-minutes."]}}